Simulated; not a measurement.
{"formula": "V3Mo", "space_group": "Fm-3m", "property": "relaxed structure and formation energy", "method": {"name": "r²SCAN", "program": "dft", "known_error": "On magnetic metals in our tests, it missed measured formation enthalpies by 0.08 eV per atom and volumes by 2% on average. Its competing phases and elements may have used one too. Put on one zero, their energies agreed within 0.13 meV per atom in nine of ten, but about one magnetic run in fifty ended in another state."}, "notes": ["A learned potential took the relaxation's first steps, and DFT finished it. No distortion of lower symmetry was looked for, except any that an order of spins or orbitals brings, so the crystal may be unstable against one.", "The hull is built from a list of measured and predicted phases of these elements, in the same method. Most of those were relaxed by a learned potential and then loosely by DFT, which in a few left the potential's cell as it was.", "In our tests the cohesive energies of 22 transition metals missed by 0.4 eV per atom on average, and a compound carries its elements' errors in proportion.", "The states at the Fermi level are averaged over about 0.1 eV.", "A label such as V1 counts that element's sites, in the structure's order.", "The formation energy is relative to bcc V and bcc Mo.", "The relaxed crystal is itself among the listed phases, one from the Materials Project."], "caution": "Some of these results are doubtful; see the notes after them.", "values": {"formation_energy_eV_per_atom": -0.071, "energy_above_hull_meV_per_atom": 14, "cohesive_energy_eV_per_atom": 4.98, "band_gap_eV": 0.0, "states_at_fermi_level_per_eV_per_atom": 1.31, "unenhanced_sommerfeld_coefficient_mJ_per_K2_per_mol_of_atoms": 3.08, "density_g_per_cm3": 7.42, "volume_Å3_per_atom": 13.91, "magnetic_order": "antiferromagnetic", "kind_of_order_is_decided_in_this_method": true, "net_moment_μB_per_formula_unit": 0.0, "dimensions_of_bonding": 3, "is_polar": false, "nearest_neighbours_Å": {"V–Mo": 2.62, "V–V": 2.62}, "neighbours": {"V1": "8 V at 2.62 Å and 6 Mo at 3.03 Å", "V2": "10 V (4 at 2.62 and 6 at 3.03 Å) and 4 Mo at 2.62 Å", "Mo": "14 V (8 at 2.62 and 6 at 3.03 Å)"}, "lowest_mixture_of_other_formulas": [{"formula": "V3Mo2", "space_group": "R-3m", "share_of_atoms": 0.55, "formation_energy_eV_per_atom": -0.121, "structure_is_by_analogy": true}, {"formula": "V14Mo", "space_group": "P-1", "share_of_atoms": 0.45, "formation_energy_eV_per_atom": -0.04, "structure_is_from": "our own calculations"}], "energy_above_that_mixture_meV_per_atom": 14}, "structure": {"cell": {"a": 6.06}, "sites": [["V", "4a", 0, 0, 0], ["V", "8c", 0.25, 0.25, 0.25], ["Mo", "4b", 0.5, 0.5, 0.5]], "relaxed_in": "r²SCAN", "before_relaxation": {"source": "a calculated one from the Open Quantum Materials Database", "space_group": "Fm-3m", "cell": {"a": 6.047}, "sites": [["V", "4a", 0, 0, 0], ["V", "8c", 0.25, 0.25, 0.25], ["Mo", "4b", 0.5, 0.5, 0.5]]}}, "notes_on_the_results": {"notes": ["Another structure of this formula, one from OQMD in space group Cmcm, lies 6 meV per atom below the crystal. That structure has a formation energy of −0.077 eV per atom and 13.9 Å³ per atom, and is listed with 8 atoms in its primitive cell. On its own mesh of k-points, that structure's gap is zero in r²SCAN.", "DFT often gives a metal weak moments that the real one lacks, so this one's may not be real.", "In its magnetic order, a distortion strains the crystal by up to 1.2%, which is averaged out in the structure that is given."]}, "run_times": {"relaxation_and_ground_state": ["The learned potential PET-OMat, first guess at the structure, which DFT may not use (4 atoms): 8 s on 4 vCPUs (AMD EPYC).", "r²SCAN single point, 9 runs: from 5 s (4 atoms, 8×8×8 k-mesh, light settings) to 17 s (8 atoms, 256 k-points, spin-polarised, light settings) on 4 vCPUs (AMD EPYC), summing to 83 s.", "r²SCAN single point (8 atoms, 2,048 k-points, spin-polarised): 17 s on 16 vCPUs (AMD EPYC).", "r²SCAN relaxation, 2 runs (4 atoms, 4 steps): 6 s (9×9×9 k-mesh) and 12 s (16×16×16 k-mesh) on 4 vCPUs (AMD EPYC).", "r²SCAN relaxation, 2 runs (spin-polarised): 9 s (4 atoms, 16×16×16 k-mesh, 5 steps) and 13 s (8 atoms, 392 k-points, 6 steps) on 16 vCPUs (AMD EPYC).", "r²SCAN single point with band energies (8 atoms, 2,048 k-points, bands at 213 k-points, spin-polarised): 19 s on 16 vCPUs (AMD EPYC).", "Together these used 23 vCPU-minutes."]}}